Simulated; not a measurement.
{"formula": "Zr4Ru3Zn", "space_group": "Pmmm", "property": "orbital make-up of the electronic states", "method": {"name": "r²SCAN, with Löwdin's projections of the states", "program": "our DFT code", "known_error": "In our tests on 61 crystals, our DFT code and VASP agreed within 0.05 eV on a centre and 1 point on a share nine times in ten, but another choice of orbitals often changes a share by 10 to 60% of itself, and typically moves a centre by 0.1 eV, or by 0.3 for an early metal's d and 0.7 for a metal's p."}, "notes": ["Our DFT code projects the states on free atoms' orbitals, made orthogonal by Löwdin's method, and our own script averages over energy, so counts and shares are approximate.", "A shell's centre is the mean energy of the middle 80% of its filled states, over all its element's atoms, and its marks are the means around their 10% and 90% points. Its count includes its share of the bonds, so a formally empty shell has one too.", "In our tests against measurement (in arXiv:1505.05245 and arXiv:2007.11150), r²SCAN put the d states of Zn and Cd 1.6 to 3.2 eV too high.", "Energies are from the Fermi level, and states are counted down to −12 eV, or −17 for Zr 4d and Zn 3d. A shell may have gaps between its marks, so its centre is a mean and needn't be a level. Weight in a distant band can pull a mark far out, and the centre too.", "Densities of states are of both spins, and are converged to about 5%, except beside narrow peaks and in dips. Those at the Fermi level are averaged over about 0.1 eV, so beside a steep edge they take in its tail.", "The rest of the states lies in shells that aren't named, such as most elements' outer s, or in no orbital, as between the atoms. Most metals' empty p shells aren't projected on, so their neighbours' counts and shares take in part of that weight."], "structure": {"cell": {"a": 3.27, "b": 4.63, "c": 9.288}, "sites": [["Zr", "1a", 0, 0, 0], ["Zr", "1c", 0, 0, 0.5], ["Zr", "2r", 0, 0.5, 0.2459], ["Ru", "1f", 0.5, 0.5, 0], ["Ru", "2s", 0.5, 0, 0.2492], ["Zn", "1h", 0.5, 0.5, 0.5]], "relaxed_in": "r²SCAN", "starting_structure": "a calculated one from the Alexandria database"}, "values": {"filled_shells": {"Zr 4d": {"electrons_per_atom": 3.0, "centre_eV": -2.63, "lower_mark_eV": -4.5, "upper_mark_eV": -0.7}, "Ru 4d": {"electrons_per_atom": 7.4, "centre_eV": -2.75, "lower_mark_eV": -4.1, "upper_mark_eV": -1.5}, "Zn 3d": {"electrons_per_atom": 9.9, "centre_eV": -7.55, "lower_mark_eV": -7.7, "upper_mark_eV": -7.4}}, "states_at_the_fermi_level_per_eV_per_atom": 0.29, "mean_states_per_eV_per_atom_in_ranges_from_the_fermi_level": {"−1.5 to 0 eV": 0.49, "−0.3 to 0 eV": 0.3, "0 to 0.3 eV": 0.33, "0 to 1.5 eV": 0.97}, "shares_at_the_fermi_level_percent": {"Zr 4d": 55, "Ru 4d": 23, "the rest": 22}, "states_at_the_fermi_level_per_eV_per_atom_of_its_element": {"Zr 4d": 0.31, "Ru 4d": 0.18, "Zn 3d": 0.007}}, "ground_state": {"method": "r²SCAN", "program": "our DFT code", "energy_above_hull_meV_per_atom": 24, "magnetic_order": "none"}, "notes_on_the_results": {"notes": ["Within 1.5 eV of the Fermi level the density of states, per eV and atom and averaged over about 0.1 eV, is highest (1.42) at +1.15 eV. Within 1.5 eV of the Fermi level it is lowest (0.29) at the Fermi level."]}, "run_times": {"this_property": ["Our DFT code, r²SCAN single point with density of states (8 atoms, 352 k-points, 1,960-point k-mesh for the density of states): 14 s on 16 vCPUs (AMD EPYC)."]}}